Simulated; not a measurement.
{"step": "Rh(acac)(cod)* → Rh(CH3C(O)CHC(CH2)O)(cod)* + H*", "covered_by": "B*, 37 in the cell, or 23.5 a nm²", "abbreviations": {"acac": "acetylacetonate, C5H7O2", "cod": "1,5-cyclooctadiene, C8H12"}, "face": "Rh(111)", "about": "Part of a network of reactions for the thermal atomic layer deposition of Rh on itself. The slab was cut from the crystal at rev-vdW-DF2's lattice (a = 3.811 Å), and is 6.6 Å thick, with its lowest 50% of atoms held. In rev-vdW-DF2's tests of this slab with Cl, CO and an adatom, a finer k-mesh than the energies' moved an energy of adsorption by up to 0.01 eV (0.6%), a wider cell (where the site was the same) by 0.04 eV (2.1%), and more held layers by 0.06 eV (3.0%), where the percentages are of those energies' mean size. The clean slab has no moment in rev-vdW-DF2, but r²SCAN+rVV10 has a magnetic state that is 3 meV an atom lower, which isn't used.", "method": "Plane-wave PAW DFT in our DFT code. rev-vdW-DF2 made the structures and vibrations, from starts that learned potentials proposed, and r²SCAN+rVV10, optB88-vdW and RPBE are single points on those structures. optB88-vdW is close kin to rev-vdW-DF2, so their agreement shows little. RPBE has no dispersion, so it binds large fragments too weakly, to the slab and to each other. A star marks what is adsorbed. Energies are electronic, with no zero-point energy unless they say so. PET-MAD ran with D3 dispersion. The slab is Rh100, with its lowest 50 atoms held, in a cell of 1.57 nm² by 27.5 Å, with a dipole correction. Its k-mesh is 2×2 shifted for structures and 3×3 for energies, which are extrapolated from a Gaussian smearing of 0.2 eV. Each energy had a search for lower electronic states. rev-vdW-DF2's also tested for a magnet, and the other methods have spin only where it found one. In a bond or a structure the slab's atoms are marked (s) and the layer's (l), and z is from the slab's highest atom under the layer alone. Atoms count as bonded within 1.22 times the sum of their covalent radii plus 0.1 Å, and hollows of different stacking aren't told apart. Wavenumbers are with the slab held still, so by the reduced mass the stretch of a bond to one of its atoms is too low, by up to about half where that atom is much the lighter. The layer is held still too, so the stretch of a heavy atom's bond to one of its light atoms can be several times too low. The layer serves as the surface. Its atoms stay near their places in the lowest arrangement found in which all touch the slab, and none of the slab's moves by over about 1.8 Å. Each energy is taken against that layer alone. Whatever the equation names is added to the whole layer. Whether such a layer would form, or last at a process's temperature, isn't tested here. Each reactant and product is at its lowest found, in a cell of its own with the whole layer.", "the_layer_alone_in_rev-vdW-DF2": {"copies_by_their_bonds": {"B to 3 Rh": 19, "B to 2 Rh": 11, "B to 1 Rh": 7}, "contacts_of_bonding_length_between_copies": {"B–B": 61}}, "search": "The learned potential PET-MAD began 18 scans and 40 guesses with the bonds half made, and refined the lowest. DFT tried 2 of its lowest paths, and a lower one may exist. Moves between sites are taken to be faster than the step.", "known_errors": ["Against 15 barriers of small molecules on Ru, Rh, Ir and NiAl, derived from measurements (three are those of functionals that match molecular beams, one of them RPBE), the mean absolute error was 0.41 eV (46% of the mean size) in rev-vdW-DF2, 0.50 (55%) in r²SCAN+rVV10, 0.35 (39%) in optB88-vdW and 0.16 (18%) in RPBE. On average rev-vdW-DF2 put the 7 from the gas 0.56 eV (77%) too low, the 5 splittings on the surface 0.29 eV (31%) too low and the 3 recombinations 0.28 eV (22%) too high. In rev-vdW-DF2, 29 differences between them of over 0.2 eV (0.87 on average) were 58% off, and 86% had the right sign. So rev-vdW-DF2 missed our pass mark (0.2 eV and 25%, with differences under 50% off and 85% right in sign). RPBE met it. Trends between faces are barely tested. No measured case had a halogen, a precursor or a large ligand, or was on Mo or a silicide.", "In all 26 whole reactions that were checked against tabulated enthalpies (of metal halides, carbonyls and RuO₄), all four methods put the way from the gaseous precursor to the film too far uphill, by a mean 1.6 to 1.9 eV a molecule (47% to 57% of the mean size). Their spread doesn't show this error, and how it's shared among the steps is unknown.", "That check is of clean faces. Among spectators only two values were checked, water's binding among O on Ru and CO's barrier to burning among O on Rh (with 0.44 of a layer, against the measured 0.5), and the mean absolute error was 0.18 eV (20% of the mean size) in rev-vdW-DF2, 0.33 (37%) in r²SCAN+rVV10, 0.18 (21%) in optB88-vdW and 0.27 (30%) in RPBE. These are too few for a pass.", "A lower arrangement may exist. A fragment that is no step's reactant has seldom had such a start.", "Of 161 random states and tops on covered faces, a search twice as long from another seed found one lower by over 0.1 eV for 29 (18%), by 1.12 eV at most, and only a higher one for 25. It found one for 1 of the 2 that had none.", "In 14 random cases with no spin in the narrower cells, VASP's r²SCAN+rVV10 gave the saddles' heights over their two ends within 0.008 eV of this program's on average (1.0% of their mean size), and 0.04 eV at worst."], "outcome": "The top is a saddle that was converged on DFT's forces, with a negative curvature along its mode. DFT relaxations from its two sides gave the structures before and after it. Those could stop at 0.05 eV/Å, so either may be a shelf and no true minimum.", "top_above_the_reactants_eV": {"covered": {"rev-vdW-DF2": 1.19, "r²SCAN+rVV10": 1.28, "optB88-vdW": 1.32, "RPBE": 1.38, "range": "0.19 eV, 15% of their mean size (0.13 eV without RPBE)"}, "clean": {"rev-vdW-DF2": 0.44, "r²SCAN+rVV10": 0.38, "optB88-vdW": 0.55, "RPBE": 0.55}}, "top_above_the_free_molecule_eV": {"covered": {"rev-vdW-DF2": -1.44, "r²SCAN+rVV10": -1.48, "optB88-vdW": -1.42, "RPBE": 1.17, "range": "2.65 eV, 192% of their mean size (0.06 eV without RPBE)", "signs": "differ, but only by RPBE's"}, "clean": {"rev-vdW-DF2": -2.24, "r²SCAN+rVV10": -2.99, "optB88-vdW": -2.2, "RPBE": 1.06}}, "rise_of_the_top_from_the_clean_face_eV": {"rev-vdW-DF2": 0.8, "r²SCAN+rVV10": 1.51, "optB88-vdW": 0.78, "RPBE": 0.11, "range": "1.40 eV, 175% of their mean size (0.73 eV without RPBE)", "signs": "agree"}, "rates": {"about": "By transition-state theory, at kT/h over the highest in free energy of the top and the two sides, with no tunnelling, diffusion or count of equivalent paths. Where two fragments meet, a constant is per site, and is to be multiplied by both coverages. The adsorbate's atoms vibrate harmonically on a rigid slab, with imaginary modes and those under 50 cm⁻¹ raised to that, which understates the entropy of what is loosely bound. They leave out the layer's own vibrations and the entropy of its arrangements. The products apart have no energy here, so no rise to them is counted.", "°C": [200, 300, 400], "forward": {"rev-vdW-DF2_zero_point_change_to_the_top_eV": -0.15, "rev-vdW-DF2_prefactor_over_the_top_at_300_°C_per_s": "1.1e+12", "log10_rate_constant_per_s": {"rev-vdW-DF2": [0.9, 2.8, 4.2], "r²SCAN+rVV10": [-0.1, 2.1, 3.6], "optB88-vdW": [-0.5, 1.7, 3.3], "RPBE": [-1.1, 1.2, 2.9], "range": [2.0, 1.6, 1.3], "range_without_RPBE": [1.4, 1.1, 0.9]}}, "from_the_gas": {"about": "Of an ideal gas that is trapped at every collision, and then either leaves or takes this step, on 15 sites a nm².", "collisions_per_site_and_s_at_10_Pa": [4600.0, 4200.0, 3800.0], "log10_chance_per_collision": {"rev-vdW-DF2": [0.0, 0.0, 0.0], "r²SCAN+rVV10": [0.0, 0.0, 0.0], "optB88-vdW": [0.0, 0.0, 0.0], "RPBE": [-19.6, -17.6, -16.1], "range": [19.6, 17.6, 16.1], "range_without_RPBE": [0.0, 0.0, 0.0]}}}, "in_rev-vdW-DF2": {"apart": {"Rh(acac)(cod)*": "Rh to 2 B; C to 1 B (×2)", "H*": "H to 1 B"}, "along_the_path": {"before": {"eV_against_the_top_on_the_structures_mesh": -1.09, "parting_C2–H5_Å": 1.1, "bonded": "Rh to 2 B; C to 1 B (×2)"}, "top": {"eV_against_the_top_on_the_structures_mesh": 0.0, "parting_C2–H5_Å": 1.81, "bonded": "Rh to 2 B; H to 1 B; C to 1 B (×2)"}, "after": {"eV_against_the_top_on_the_structures_mesh": -0.09, "parting_C2–H5_Å": 2.65, "bonded": "Rh to 2 B; H to 2 B; C to 1 B (×2)"}}, "at_the_top": {"bonds_to_the_slab_Å": {"Rh1–B(l)": [2.03, 2.23], "H5–B(l)": [1.33], "C8–B(l)": [1.65], "C18–B(l)": [1.61]}, "own_bonds_Å": {"C2–C6": 1.39, "Rh1–O7": 2.19, "C6–O7": 1.29, "C6–C8": 1.52, "C8–C10": 1.49, "C10–C11": 1.5, "Rh1–O15": 2.27, "C10–O15": 1.24, "Rh1–C16": 2.1, "C16–C18": 1.53, "C18–C20": 1.53, "C20–C23": 1.53, "Rh1–C26": 2.15, "C23–C26": 1.51, "Rh1–C28": 2.2, "C26–C28": 1.42, "C28–C30": 1.51, "C16–C33": 1.53, "C30–C33": 1.54}, "bader_charge_e": -1.05, "bader_charges_e": {"Rh1": 0.53, "C2": -0.12, "C6": 0.74, "O7": -1.09, "C8": -0.47, "C10": 0.9, "C11": -0.01, "O15": -1.11, "C16": -0.09, "C18": -0.48, "C20": 0.05, "C23": 0.05, "C26": -0.06, "C28": -0.09, "C30": 0.06, "C33": 0.04}, "work_function_eV": {"the_layer_alone": 5.3, "with_it": 4.47}, "wavenumbers_cm-1": "412i 64 70 77 86 104 116 129 130 155 160 190 198 203 215 239 255 275 293 311 345 350 368 376 381 456 484 491 547 566 594 640 646 666 674 685 720 765 793 816 829 834 850 857 863 865 930 950 965 966 978 989 989 1005 1012 1034 1048 1069 1092 1125 1145 1157 1174 1200 1214 1224 1256 1260 1275 1302 1310 1315 1332 1336 1339 1363 1376 1406 1406 1415 1425 1430 1431 1454 1459 1548 1609 2804 2882 2894 2913 2928 2932 2933 2936 2964 2966 2973 2989 2998 3005 3051 3054 3055 3154", "structure_Å": "Rh1 0.00 0.00 3.57; C2 4.20 1.10 4.46; H3 4.64 0.11 4.58; H4 4.75 1.97 4.83; H5 4.54 1.35 2.71; C6 2.85 1.21 4.11; O7 2.18 0.18 3.75; C8 2.33 2.62 3.91; H9 3.03 3.34 4.36; C10 0.95 2.93 4.38; C11 0.66 4.37 4.73; H12 -0.41 4.52 4.84; H13 1.06 5.04 3.95; H14 1.18 4.62 5.67; O15 0.04 2.10 4.44; C16 -1.98 0.08 4.26; H17 -2.31 1.02 3.80; C18 -2.87 -1.07 3.78; H19 -3.89 -0.86 4.16; C20 -2.48 -2.43 4.38; H21 -3.16 -3.21 3.99; H22 -2.67 -2.39 5.46; C23 -1.04 -2.90 4.12; H24 -0.88 -3.84 4.69; H25 -0.94 -3.19 3.06; C26 0.10 -1.97 4.44; H27 1.06 -2.35 4.08; C28 0.20 -1.03 5.50; H29 1.22 -0.80 5.83; C30 -0.91 -0.68 6.46; H31 -0.49 -0.18 7.35; H32 -1.39 -1.60 6.83; C33 -1.93 0.26 5.78; H34 -1.64 1.30 5.99; H35 -2.95 0.13 6.20; B(l) 0.14 0.83 1.51; B(l) 0.19 -0.97 1.80; B(l) 4.75 0.77 1.53; B(l) 2.40 2.90 2.28; B(l) -3.00 -0.91 2.18"}}, "notes": ["Rh(acac)(cod)* is bound differently on the clean face (Rh to 2 Rh; C to 1 Rh (×3); O to 1 Rh (×2)), so the two faces' values are of unlike states.", "The two faces' tops are bound in unlike ways, so their difference includes a change of path."], "doubts": ["Some of these results are doubtful; see the notes after them."], "notes_on_the_results": {"doubts": ["Rh(acac)(cod)* moves an atom of the slab or the layer by 0.94 Å, so it doesn't simply lie on the face as that was cut.", "In rev-vdW-DF2 1 of 5 starts of Rh(acac)(cod)* didn't stay as they were. The lowest of those left the surface or changed its bonds, 0.33 eV above the given state.", "The top moves an atom of the slab or the layer by 0.86 Å, so it doesn't simply lie on the face as that was cut."]}, "run_times": ["a search for a fragment's layers with the learned potential PET-MAD (137 atoms): 9,647 s on 16 vCPUs (Intel Xeon).", "anneals by molecular dynamics, and relaxations with a learned potential, and not DFT (137 atoms): 132 s on one shared H100.", "relaxations with a learned potential, and not DFT (137 atoms): 2 s on one shared H100.", "rev-vdW-DF2 relaxation of a slab in our DFT code, 5 runs (137 atoms): 223 to 568 s each on 16 vCPUs (AMD EPYC, Intel Xeon).", "rev-vdW-DF2 single point on a slab in our DFT code, with a search for lower electronic states, 2 runs (137 atoms): 65 to 3,332 s each on 16 vCPUs (AMD EPYC, Intel Xeon).", "a search for a fragment's poses with the learned potential PET-MAD (172 atoms): 5,333 s on 16 vCPUs (Intel Xeon).", "a search for a step's saddles with the learned potential PET-MAD (172 atoms): 1,252 s on 16 vCPUs (AMD EPYC).", "rev-vdW-DF2 search for a saddle and its ends in our DFT code, with the learned potential PET-MAD choosing the steps (172 atoms): 3,054 s on 16 vCPUs (AMD EPYC).", "a run of our DFT code that needed more memory, 2 runs (137 to 172 atoms): 623 to 1,018 s each on 16 vCPUs (AMD EPYC).", "rev-vdW-DF2 single point on a slab in our DFT code, with a search for lower electronic states, 2 runs (137 to 172 atoms): 461 to 1,068 s each on 32 vCPUs (AMD EPYC, Intel Xeon).", "r²SCAN+rVV10 single point on a slab in our DFT code, with a search for lower electronic states, 2 runs (137 to 172 atoms): 564 to 1,901 s each on 16 vCPUs (Intel Xeon).", "optB88-vdW single point on a slab in our DFT code, with a search for lower electronic states, 2 runs (137 to 172 atoms): 188 to 504 s each on 16 vCPUs (AMD EPYC, Intel Xeon).", "RPBE single point on a slab in our DFT code, with a search for lower electronic states, 2 runs (137 to 172 atoms): 116 to 170 s each on 16 vCPUs (AMD EPYC).", "rev-vdW-DF2 force constants of an adsorbate by finite differences in our DFT code, 6 runs (172 atoms): 1,684 to 6,756 s each on 16 vCPUs (AMD EPYC, Intel Xeon)."]}